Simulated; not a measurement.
{"formula": "KAl9O14", "space_group": "P2_1/c", "property": "Bader charges", "method": {"name": "r²SCAN, with Bader's analysis of the density", "program": "our DFT code", "known_error": "In our tests on over 100 crystals, our DFT code's and VASP's mean charges of an element differed by 0.01 e in the median, and by about 0.3 e at most, in perchlorates, where our DFT code's match a calculation with all the electrons."}, "notes": ["A Bader charge is not an oxidation state: in a salt it's usually smaller, and in an alloy it also counts how the atoms share the space.", "Our own script averages the atoms' charges, and gives any maximum of the density on a bond between two like atoms of a non-metal or metalloid to those atoms.", "The remaining notes are on the crystal's structure and ground state.", "The gap in r²SCAN is typically 20 to 30% too narrow, by our tests."], "structure": {"cell": {"a": 8.197, "b": 7.68, "c": 9.694, "beta": 121.76}, "sites": [["K", "2a", 0, 0, 0], ["Al", "2b", 0.5, 0, 0], ["Al", "4e", 0.1739, 0.0024, 0.6716], ["Al", "4e", 0.1762, 0.1884, 0.4075], ["Al", "4e", 0.2293, 0.6655, 0.8784], ["Al", "4e", 0.4345, 0.3233, 0.7785], ["O", "4e", 0.0794, 0.7073, 0.2101], ["O", "4e", 0.0959, 0.5628, 0.9492], ["O", "4e", 0.2455, 0.1027, 0.8744], ["O", "4e", 0.2541, 0.2059, 0.6147], ["O", "4e", 0.2941, 0.0415, 0.3323], ["O", "4e", 0.4067, 0.7133, 0.5385], ["O", "4e", 0.4275, 0.5831, 0.2888]], "relaxed_in": "r²SCAN", "starting_structure": "a measured one from the Crystallography Open Database"}, "values": {"mean_charges_e": {"K": 0.86, "Al": 2.58, "O": -1.72}, "mean_basin_volumes_Å3": {"K": 18.5, "Al": 3.4, "O": 15.0}}, "ground_state": {"method": "r²SCAN", "program": "our DFT code", "energy_above_hull_meV_per_atom": 16, "magnetic_order": "none"}, "run_times": {"this_property": ["Our DFT code, r²SCAN single point with Bader charges (48 atoms, 72 k-points): 23 s on 16 vCPUs (AMD EPYC)."]}}